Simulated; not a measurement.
{"series": "Ir(CH3C(O)CHC(CH2)O)(CO)2*, on the clean faces of conductors", "what_changes": "the face", "about": "These values are gathered from the members' own records, and the series may have further members that aren't given here. A pair of members is compared in the methods that have both. The methods disagree on it if two put it in opposite orders, each by more than any stated margin, and it's otherwise too close to tell if one is within that margin. Signs are counted likewise. A percentage is null where the mean size is within the margin. Agreement between methods doesn't show that they're right.", "quantities": [{"quantity": "the energy of Ir(solid) + 7 CH4(g) + 4 H2O(g) → Ir(CH3C(O)CHC(CH2)O)(CO)2* + 15 H2(g), in eV", "methods_and_checks": ["Plane-wave PAW DFT. rev-vdW-DF2 made the structures and vibrations, from starts that learned potentials proposed, and r²SCAN+rVV10, optB88-vdW and RPBE are single points on those structures. optB88-vdW is close kin to rev-vdW-DF2, so their agreement shows little, and RPBE has no dispersion, so it binds large fragments too weakly. A star marks what is adsorbed. Each fragment is alone in its cell on a clean face, where a film that grows is crowded and rough. Energies are electronic, with no zero-point energy unless they say so. Against 9 binding energies of H, O and small molecules on Ru, Rh and Ir, derived from measurements, the mean absolute error was 0.33 eV (29% of the mean size) in rev-vdW-DF2, 0.49 (43%) in r²SCAN+rVV10, 0.33 (29%) in optB88-vdW and 0.29 (25%) in RPBE. In rev-vdW-DF2, all of them were too strong. RPBE's error is mostly that of NH₃ and two alkanes, which it binds too weakly or not at all. In rev-vdW-DF2, 7 differences between them of over 0.2 eV (0.61 on average) were 25% off, and 100% had the right sign. So rev-vdW-DF2 missed our pass mark (0.2 eV and 25%, with differences under 50% off and 85% right in sign). Trends between faces are barely tested. No measured case had a halogen, a precursor or a large ligand, or was on Mo or a compound. In all 26 whole reactions that were checked against tabulated enthalpies (of metal halides, carbonyls and RuO₄), all four methods put the way from the gaseous precursor to the film too far uphill, by a mean 1.6 to 1.9 eV a molecule (47% to 57% of the mean size). Their spread doesn't show this error, and how it's shared among the steps is unknown."], "members": [{"member": "Ir(100)", "rev-vdW-DF2": 6.09, "r²SCAN+rVV10": 6.63, "optB88-vdW": 5.8, "RPBE": 9.22}, {"member": "IrAl(110)", "rev-vdW-DF2": 7.09, "r²SCAN+rVV10": 7.99, "optB88-vdW": 6.74, "RPBE": 10.1}, {"member": "IrSi(011)", "note": "It is 0.51 eV higher in rev-vdW-DF2 in the lowest pose found with no bond past the usual limit.", "rev-vdW-DF2": 7.05, "r²SCAN+rVV10": 7.69, "optB88-vdW": 6.72, "RPBE": 9.51}], "agreement": {"margin": 0.05, "all methods but RPBE": {"on_each_member's_sign": {"agree": 3, "disagree": 0}, "on_each_pair's_order": {"agree": 2, "disagree": 0, "too_close_to_tell": 1}}, "all methods": {"on_each_member's_sign": {"agree": 3, "disagree": 0}, "on_each_pair's_order": {"agree": 2, "disagree": 0, "too_close_to_tell": 1}}, "r²SCAN+rVV10 against rev-vdW-DF2": {"on_each_member's_sign": {"agree": 3, "disagree": 0}, "on_each_pair's_order": {"agree": 2, "disagree": 0, "too_close_to_tell": 1}, "mean_difference": 0.693, "mean_absolute_difference_as_percent_of_the_mean_size": 10.3, "mean_absolute_difference_in_changes_between_members_as_percent_of_their_mean_size": 36.0}, "optB88-vdW against rev-vdW-DF2": {"on_each_member's_sign": {"agree": 3, "disagree": 0}, "on_each_pair's_order": {"agree": 2, "disagree": 0, "too_close_to_tell": 1}, "mean_difference": -0.323, "mean_absolute_difference_as_percent_of_the_mean_size": 4.8, "mean_absolute_difference_in_changes_between_members_as_percent_of_their_mean_size": 6.0}, "RPBE against rev-vdW-DF2": {"on_each_member's_sign": {"agree": 3, "disagree": 0}, "on_each_pair's_order": {"agree": 2, "disagree": 0, "too_close_to_tell": 1}, "mean_difference": 2.87, "mean_absolute_difference_as_percent_of_the_mean_size": 42.5, "mean_absolute_difference_in_changes_between_members_as_percent_of_their_mean_size": 67.0}}}]}